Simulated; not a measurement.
{"property": "binding of a point defect to a dislocation", "host": "SiC", "host_structure": "4H", "dislocation": "basal 90° Shockley partial", "burgers_vector": "1/3⟨1-100⟩, 1.78 Å long", "line": "⟨11-20⟩", "glide_plane": "(0001)", "core": "Si core", "form": "glide set, with the single-period reconstruction, which in r²SCAN lies 0.08 eV/Å above the lowest form found", "defect": "interstitial F", "series": ["Interstitials at the basal 90° Shockley partial (Si core; single period) in 4H-SiC, by defect", "Interstitial F at the dislocations of 4H-SiC, by dislocation"], "definition": "The defect's energy in the perfect crystal less that at its best place found at the core, each over the same cell without it, so that a positive value means attraction. The defect is defined by the atoms added and removed, and may take any shape. The main value has the Fermi level at the middle of each method's own gap, and on each side the charge that HSE06 makes stable there, among those found. The cores' own bands keep their filling.", "cell": "A periodic cell of 896 atoms, 12.3 Å long along the line, has two straight dislocations of opposite sign, joined by a ribbon of single Shockley stacking fault. Each lies 19 Å from the nearest other, and the cell was strained to cancel its mean stress, except along the line. The two cores are chemically unlike. One dislocation takes the defect.", "method": "Plane-wave PAW DFT in our DFT code, at 0 K, with no vibrations or spin–orbit coupling. Every run has a cutoff of 330 eV (the middle of its fade, and below the program's default for many elements) and Gaussian smearing of 0.01 eV. r²SCAN relaxed the structures, at its own lattice. The values in HSE06 and a dielectric-dependent r²SCAN hybrid (15.1% exact exchange, which is 1/ε∞ in r²SCAN) are single points on those. Each supercell's energy follows our DFT code's search for lower electronic states, magnetic ones included. The reference is a perfect supercell of 896 atoms with the same length along the line. Forces are under 0.02 eV/Å, at the k-point (¼, ¼, ¼). Charged cells have Kumagai and Oba's correction, with r²SCAN's static permittivity (a mean of 10.0), and the two cells are aligned by the potential at the atoms farthest from the cores. A charge counts only where our own test finds its carriers bound to the defect, and not spread through the cell or along a core. A carrier that only a hybrid's own relaxation would trap is missed.", "search": "At the core the learned potential PET-MAD made 96 relaxations, from unlike hollows and other places and from random leaps. At each charge of the main search another learned potential relaxed 76 starts. DFT relaxed 21 structures: the lowest of those, and at other charges its own lowest and some with a bond opened. The perfect crystal was searched likewise, with 13 in DFT.", "known_errors": "This kind of calculation missed its small check against measurements. In Si, r²SCAN binds neutral O 44% and neutral B 90% more strongly than measured, and neutral Au 53% more weakly, though measurements average over sites. A weaker check of sites, mostly against images of nitride alloys, passed with 9 of 10: in eight cases in GaN, AlN and diamond (four from one experiment) r²SCAN puts the solute on the observed side of the core, as its size alone would, and in GaN it picks the dislocation that gathers more Al, but not the one that gathers more Mg. Binding energies in other hosts, and the charge levels, are unchecked. In 15 repeats, a cell with 1.8 times the atoms changed r²SCAN's binding by 0.025 eV (3%) on average, and by up to 0.08 eV (20%) for a charged dopant in GaAs. In 5, a longer line changed it by 0.016 eV (1%) on average. In 29 random cases, two searches from different seeds, one twice as wide and neither with exchanges of atoms, gave main values within 0.05 eV in 25. For a vacancy and an interstitial in SiC they differed by 0.6 and 0.7 eV (19 and 66%). In 6 cases the energy at some charge differed by over 0.1 eV, so the other charges and the levels are less sure. On 67 bindings in 14 semiconductors, r²SCAN in VASP differed by 0.024 eV (2%) on average, and at most by 0.18 eV (43%), for Cu in InP. That leaves out five in which VASP ended in another spin state, and those in which it gave no value. In 58 tests of r²SCAN, PBEsol and RPBE on small cells, these settings gave forces within 0.5% of those at 600 eV with the default cores.", "doubts": ["Some of these results are doubtful; see the notes after them."], "charge": {"at_the_core": 1, "in_the_perfect_crystal": -1}, "binding_energy_eV": {"r²SCAN": 2.6, "HSE06": 2.82, "dielectric-dependent r²SCAN hybrid": 2.8}, "agreement": "All find attraction. They span 0.22 eV, or 8% of their mean size.", "by_charge": {"+3": {"r²SCAN at the core": "2 Si at 1.63–1.76 Å, 0.0 μB, but not stable while the clean core is neutral, so the core itself may hold these carriers", "r²SCAN in the perfect crystal": "not calculated"}, "+2": {"r²SCAN at the core": "2 Si at 1.63–1.76 Å, 1.0 μB, but not stable while the clean core is neutral, so the core itself may hold these carriers", "r²SCAN in the perfect crystal": "not calculated"}, "+1": {"r²SCAN at the core": "2 Si at 1.62–1.76 Å, 0.0 μB", "r²SCAN in the perfect crystal": "1 C + 1 Si at 1.49–1.68 Å, 0.0 μB", "binding_eV": {"r²SCAN": 4.16, "HSE06": 4.05}}, "0": {"r²SCAN at the core": "1 Si at 1.57 Å, 1.0 μB", "r²SCAN in the perfect crystal": "1 Si + 1 C at 1.61–2.00 Å, 1.0 μB, and metastable, as freeing carriers to a band gains 0.51 eV"}, "−1": {"r²SCAN at the core": "1 Si at 1.58 Å, 0.0 μB", "r²SCAN in the perfect crystal": "3 Si + 6 C at 1.86–2.29 Å, 0.0 μB", "binding_eV": {"r²SCAN": 2.25, "HSE06": 2.19}}, "−3": {"r²SCAN at the core": "leaves electrons in a band", "r²SCAN in the perfect crystal": "not calculated"}}, "charge_levels": {"about": "Transitions between the charges that count, in eV above the perfect crystal's valence edge, so with no shallow, hydrogen-like ones. HSE06 has only the charges that r²SCAN makes stable, or nearly so, in or near its gap, at the core or in the crystal. The core's are given only within the window in which the clean core stays neutral, as judged by the clean array's bands and by opening a bond to trap two carriers.", "r²SCAN": {"crystal's_gap": 2.61, "in_the_perfect_crystal": {"+1/−1": 0.52}, "window": [0.51, 2.07], "at_the_core": {"+1/0": 1.44, "0/−1": 1.51}, "binding_eV_with_the_Fermi_level_at_the_window's_ends": [4.16, 2.25]}, "HSE06": {"crystal's_gap": 3.14, "in_the_perfect_crystal": {"+1/−1": 0.96}, "window": [0.76, 2.61], "at_the_core": {"+1/−1": 1.89}, "binding_eV_with_the_Fermi_level_at_the_window's_ends": [4.05, 2.19]}}, "by_place": {"about": "r²SCAN's binding at each unlike place that it relaxed, with the charge −1 there and in the perfect crystal.", "columns": ["x from the core's middle (Å)", "y", "the clean site's volume (% over the crystal's)", "nearest atoms", "binding (eV)"], "rows": [[-2.8, -0.1, 2.4, "1 Si at 1.58 Å", 2.25], [2.5, 0.4, 4.1, "1 Si at 1.57 Å", 2.16], [-0.1, 0.3, 6.1, "2 Si at 1.70 Å", 1.39]]}, "structures_in_r²SCAN": {"about": "Of the main states. Atoms are given in Å from the guest, with z along the line, and at the core y normal to (0001). The crystal's nearest neighbours are 1.89 Å apart. An interstitial's clean site is the six nearest atoms of the clean cell. A Löwdin charge depends on its basis, and suits only a comparison of the two places.", "clean_core": {"period_ang": 3.08, "in_6.16_ang_of_line": {"rings_of_3_4_5_or_7_atoms": {"5": 2, "7": 6}, "atoms_without_their_four_usual_neighbours": {"Si bonded to 3 C and 1 Si": 4}}, "shortest_and_longest_bonds_ang": {"Si–C": [1.84, 2.02], "Si–Si": [2.39, 2.39]}, "least_and_greatest_bond_angle_deg": [95, 134]}, "at_the_core": {"ang_from_the_core's_middle": 2.6, "side": "the extra half-plane's (compressed)", "clean_site's_Voronoi_volume_percent_over_the_crystal's": 2.8, "electron's_potential_energy_at_the_clean_site_over_the_far_atoms'_eV": 0.15, "nearest_atoms": "2 Si at 1.62–1.76 Å", "host_atoms_that_moved_over_0.3_bonds": 1, "Lowdin_charge_e": -0.4, "moment_added_to_the_cell_muB": 0.0, "charge_correction_eV": 0.08, "atoms": ["F 0.00 0.00 0.00", "Si 1.57 0.35 -0.21", "Si -1.29 0.32 1.15", "C -2.13 -0.49 -0.28", "C 2.06 -0.46 1.33", "C 1.36 2.15 -0.22", "C 1.93 -0.46 -1.79", "Si -1.75 0.30 -2.03", "Si -1.49 -2.31 -0.21", "C -0.63 -0.46 2.67", "C -1.31 2.13 1.30", "C 0.52 -2.85 -0.19", "C -1.33 2.11 -1.76", "Si 1.16 0.17 2.82", "Si 0.47 2.74 1.33", "Si 1.62 -2.35 1.32", "Si 0.44 2.70 -1.77", "Si 1.58 -2.35 -1.73"]}, "in_the_perfect_crystal": {"nearest_atoms": "3 Si + 6 C at 1.86–2.29 Å", "host_atoms_that_moved_over_0.3_bonds": 0, "Lowdin_charge_e": -0.44, "moment_added_to_the_cell_muB": 0.0, "charge_correction_eV": 0.07, "atoms": ["F 0.00 0.00 0.00", "Si -0.88 -0.63 1.52", "Si -0.88 -0.63 -1.52", "Si 1.75 -0.63 0.00", "C -0.93 1.31 -1.60", "C -0.93 1.31 1.60", "C 1.85 1.31 0.00", "C 0.93 -1.33 1.61", "C 0.93 -1.33 -1.61", "C -1.87 -1.33 0.00", "Si 0.89 1.89 1.54", "Si 0.89 1.89 -1.54", "Si -1.78 1.89 0.00"]}}, "notes_on_the_results": {"doubts": ["With the guest taken out again, the dislocation relaxed up to 0.33 eV below the clean cell in r²SCAN. In every method such a fall is taken off the binding of each state whose core has changed in that way, which for the main one is 0.33 eV in r²SCAN, 0.34 eV in HSE06 and 0.36 eV in the dielectric-dependent r²SCAN hybrid. A state that is only about halfway there is unsure by the whole fall, and a level includes any difference between its two charges' falls."]}, "run_times": ["r²SCAN relaxation of the host alone in the dipole's cell, with a search for lower electronic states, in our DFT code (896 atoms): 529 s on 32 vCPUs (AMD EPYC).", "a search of a defect's sites and shapes, with the learned potential PET-MAD, 2 runs (896 atoms): 432 to 568 s each on 16 vCPUs (Intel Xeon).", "r²SCAN relaxation of the defect in the dipole's cell, with a search for lower electronic states, in our DFT code, 21 runs (897 atoms): 34 to 102 s each on one H100.", "relaxations with a learned potential, and not DFT, 11 runs (897 atoms): 15 to 35 s each on one shared H100.", "r²SCAN relaxation of the host after the guest has left, in the dipole's cell, with a search for lower electronic states, in our DFT code, 12 runs (896 atoms): 33 to 56 s each on one H100.", "HSE06 single point of the defect in the dipole's cell, with a search for lower electronic states, in our DFT code, 5 runs (897 atoms): 61 to 63 s each on one H100.", "HSE06 single point of the host alone in the dipole's cell, with a search for lower electronic states, in our DFT code (896 atoms): 61 s on one H200.", "HSE06 single point of the host after the guest has left, in the dipole's cell, with a search for lower electronic states, in our DFT code, 2 runs (896 atoms): 60 to 61 s each on one H100.", "r²SCAN relaxation of carriers that the clean core traps, in the dipole's cell, with a search for lower electronic states, in our DFT code, 2 runs (896 atoms): 951 to 1,239 s each on 32 vCPUs (AMD EPYC).", "HSE06 single point of carriers that the clean core traps, in the dipole's cell, with a search for lower electronic states, in our DFT code (896 atoms): 58 s on one H100.", "dielectric-dependent r²SCAN hybrid single point of the defect in the dipole's cell, with a search for lower electronic states, in our DFT code (897 atoms): 86 s on one H100.", "dielectric-dependent r²SCAN hybrid single point of the host alone in the dipole's cell, with a search for lower electronic states, in our DFT code (896 atoms): 83 s on one H100.", "dielectric-dependent r²SCAN hybrid single point of the host after the guest has left, in the dipole's cell, with a search for lower electronic states, in our DFT code (896 atoms): 85 s on one H100.", "r²SCAN relaxation of the host alone in the perfect supercell, with a search for lower electronic states, in our DFT code (896 atoms): 455 s on 32 vCPUs (AMD EPYC).", "r²SCAN relaxation of the defect in the perfect supercell, with a search for lower electronic states, in our DFT code, 13 runs (897 atoms): 33 to 82 s each on one H100.", "HSE06 single point of the defect in the perfect supercell, with a search for lower electronic states, in our DFT code, 2 runs (897 atoms): 63 s each on one H100.", "HSE06 single point of the host alone in the perfect supercell, with a search for lower electronic states, in our DFT code (896 atoms): 61 s on one H200.", "dielectric-dependent r²SCAN hybrid single point of the defect in the perfect supercell, with a search for lower electronic states, in our DFT code (897 atoms): 87 s on one H100.", "dielectric-dependent r²SCAN hybrid single point of the host alone in the perfect supercell, with a search for lower electronic states, in our DFT code (896 atoms): 88 s on one H100."]}